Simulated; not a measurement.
{"formula": "Ba2Ca2Sb2Se", "space_group": "I4/mmm", "property": "refractive index and optical absorption", "method": {"name": "r²SCAN+rVV10 by independent particles, moved to HSE06's gap, without excitons, local fields, phonons or spin–orbit coupling", "program": "dft", "known_error": "In our tests on 54 crystals with direct gaps over 1.2 eV, it missed the refractive index measured below the gap by 3% on average, while Abbe numbers were about a quarter too high, and absorption near the edge was often only half the measured."}, "notes": ["If p, d or f levels of Sb form a band edge, spin–orbit coupling mixes them, which can shrink the spread between polarisations.", "The onsets share the error of HSE06's gap. In our tests on 150 semiconductors to which it gave 1 to 4 eV, HSE06 missed the measured gap by 0.3 eV on average, and was up to about 1 eV too narrow in ionic ones.", "Coordinates of k are in the reciprocal axes of the conventional cell.", "The remaining notes are on the crystal's structure and ground state.", "Without spin–orbit coupling, a narrow gap in r²SCAN+rVV10 of a compound of Sb, Te, Hg or Tl can be too wide as well as too narrow.", "With spin–orbit coupling a gap in r²SCAN+rVV10 is usually too narrow, so it needn't be nearer the real one than the gap without."], "caution": "Some of these results are doubtful; see the notes after them.", "values": {"refractive_index_at_long_wavelengths": 2.93, "electronic_permittivity": 8.56, "refractive_index_at_589_nm": 3.74, "refractive_index_at_589_nm_by_polarisation": {"across c": 3.79, "along c": 3.67}, "birefringence_at_long_wavelengths": 0.152, "birefringence_at_589_nm": 0.125, "abbe_number": null, "onset_of_direct_absorption_at_1_per_μm_eV": 1.12, "onset_above_band_gap_eV": 0.11, "onset_of_direct_absorption_at_10_per_μm_eV": 2.02, "direct_absorption_at_589_nm_per_μm": 14, "efficiency_of_an_ideal_solar_cell_0.5_μm_thick_by_direct_absorption_percent": 28.2}, "structure": {"cell": {"a": 5.336, "c": 18.031}, "sites": [["Ba", "4e", 0, 0, 0.1772], ["Ca", "4c", 0, 0.5, 0], ["Sb", "4e", 0, 0, 0.3741], ["Se", "2a", 0, 0, 0]], "relaxed_in": "r²SCAN+rVV10", "starting_structure": "a calculated one from the Alexandria database"}, "ground_state": {"method": "r²SCAN+rVV10", "program": "dft", "energy_above_hull_meV_per_atom": 75, "magnetic_order": "none"}, "notes_on_the_results": {"notes": ["Every transition is moved up by 0.24 eV, which makes the least direct gap 1.09 eV, as in HSE06. The band gap in HSE06 is 1.01 eV, and without phonons nothing is absorbed between the two.", "The transition across r²SCAN+rVV10's least direct gap, at the zone-boundary point k = (0, 0, 1), is allowed: its Kane energy 2|p|²/m is 2.30 eV, as a mean over polarisations (3.4 across c and 0.00 along c). That is summed over the 2 transitions within about 0.03 eV of the lowest.", "Some polarisation reaches 1 per μm at 1.10 eV, and at 1.57 eV all of them do, a spread of 0.47 eV. By axis, it is first reached at 1.10 eV across c and 1.57 eV along c.", "Up to 8 eV, the mean ε₂, smoothed by 0.1 eV, has peaks of 9.9 at 3.0 eV and 9.4 at 4.5 eV.", "Light of 589 nm lies above the direct gap, so the index there is the real part of a complex one, which we haven't tested and which can change fast with the wavelength. The mean index doesn't rise from 656 nm to 486, where it is 3.56 and 3.42, so it has no Abbe number.", "Sunlight (AM1.5G) offers 47.6 mA/cm² above the band gap of 1.01 eV, of which a film 500 nm thick on a mirror, with no reflection at its front, absorbs 42.6 by direct transitions. With only the radiative loss of a perfect absorber with that gap, a film's efficiency would be 28.2%.", "Spin–orbit coupling, which is left out, narrows the least direct gap by 0.21 eV, and may move the onsets by as much."]}, "run_times": {"this_property": ["HSE06 single point with band energies (7 atoms, 75 k-points, bands at 2 k-points): 19 s on 16 vCPUs (AMD EPYC).", "r²SCAN+rVV10 single point with independent-particle optics (7 atoms, 147 k-points, 107 bands, k·p interpolation between the k-points): 46 s on 4 vCPUs (AMD EPYC).", "r²SCAN+rVV10 single point with independent-particle optics (7 atoms, 147 k-points, 1 k-point for the optics, 33 empty bands): 22 s on 4 vCPUs (AMD EPYC).", "Together these used 9.6 vCPU-minutes."]}}